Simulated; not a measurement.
{"formula": "CaPtAu2Ga4", "space_group": "R-3m", "property": "Bader charges", "method": {"name": "r²SCAN, with Bader's analysis of the density", "program": "our DFT code", "known_error": "In our tests on over 100 crystals, our DFT code's and VASP's mean charges of an element differed by 0.01 e in the median, and by about 0.3 e at most, in perchlorates, where our DFT code's match a calculation with all the electrons."}, "notes": ["Sites are numbered by element in the order of the structure's list, and are given only where an element's atoms differ by 0.05 e or more.", "A Bader charge is not an oxidation state: in a salt it's usually smaller, and in an alloy it also counts how the atoms share the space.", "Our own script averages the atoms' charges, and gives any maximum of the density on a bond between two like atoms of a non-metal or metalloid to those atoms.", "Electrons between the atoms, as in an electride, count as an atom's unless the density has a maximum there.", "The values leave out spin–orbit coupling."], "values": {"mean_charges_e": {"Ca": 1.46, "Pt": -1.32, "Au": -1.06, "Ga": 0.49}, "charges_of_unlike_sites_e": {"Ga1": 0.59, "Ga2": 0.4}, "mean_basin_volumes_Å3": {"Ca": 13.9, "Pt": 23.1, "Au": 28.8, "Ga": 15.7}}, "structure": {"cell": {"a": 4.303, "c": 29.478}, "sites": [["Ca", "3a", 0, 0, 0], ["Pt", "3b", 0, 0, 0.5], ["Au", "6c", 0, 0, 0.2707], ["Ga", "6c", 0, 0, 0.139], ["Ga", "6c", 0, 0, 0.4132]], "relaxed_in": "r²SCAN", "starting_structure": "a calculated one from the Alexandria database"}, "ground_state": {"method": "r²SCAN", "program": "our DFT code", "energy_above_hull_meV_per_atom": 117, "magnetic_order": "none"}, "run_times": {"this_property": ["Our DFT code, r²SCAN single point with Bader charges (8 atoms, 722 k-points): 40 s on 4 vCPUs (Intel Xeon)."]}}